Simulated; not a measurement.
{"formula": "Zn2MnWO6", "space_group": "P2_1/c", "property": "band gap", "method": {"name": "HSE06, without phonons or spin–orbit coupling, but for the values that name the coupling", "program": "dft", "known_error": "In our tests on 44 magnetic insulators of 3d metals, HSE06 missed the measured gap, mostly an edge of absorption, by 0.7 eV on average, and was usually too wide."}, "notes": ["Whether the gap is direct is judged in the zone of the magnetic cell, which is twice as large as the crystal's primitive cell and folds its bands.", "Excitations within a partly filled d shell can absorb light far below this gap.", "That is with the moments along c, and is only an estimate, since a magnet's band edges may be other states in the two methods.", "The remaining notes are on the crystal's structure and ground state.", "r²SCAN+U can choose the wrong magnetic order, or give one to a crystal that really has none."], "caution": "The crystal's structure or ground state is in some doubt; see the notes after the results.", "values": {"band_gap_eV": 2.63, "gap_type": "indirect", "least_direct_gap_eV": 2.66, "band_gap_with_spin_orbit_eV": 2.52, "sizes_of_the_largest_moments_within_atomic_spheres_μB": {"Mn": 4.13}}, "structure": {"cell": {"a": 5.244, "b": 5.235, "c": 9.324, "beta": 122.7}, "sites": [["Zn", "4e", 0.2231, 0.0249, 0.7384], ["Mn", "2a", 0, 0, 0], ["W", "2d", 0.5, 0, 0.5], ["O", "4e", 0.1541, 0.1044, 0.2729], ["O", "4e", 0.234, 0.6607, 0.0524], ["O", "4e", 0.4469, 0.191, 0.0881]], "relaxed_in": "r²SCAN+U (U = 1.7 eV on Mn and 3 eV on W)", "starting_structure": "a calculated one from the Alexandria database"}, "ground_state": {"method": "r²SCAN+U", "program": "dft", "energy_above_hull_meV_per_atom": 101, "band_gap_eV": 1.84, "band_gap_with_spin_orbit_eV": 1.74, "magnetic_order": "antiferromagnetic"}, "notes_on_the_results": {"notes": ["The gap with spin–orbit coupling is HSE06's, less the 0.11 eV that the coupling takes from the gap in r²SCAN+U on this structure.", "The remaining notes are on the crystal's structure and ground state.", "Another structure of this formula, one from the Materials Project in space group R3, lies 32 meV per atom below the crystal.", "The ground state's band edges weren't searched for again with spin–orbit coupling, so its gap with that may be too wide."]}, "run_times": {"this_property": ["HSE06 single point (40 atoms, 16 k-points, spin-polarised): 96 s on 16 vCPUs (AMD EPYC)."]}}